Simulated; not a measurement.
{"formula": "YAg2GaS4", "space_group": "P1", "property": "doping limits", "method": {"name": "r²SCAN supercells of the charged native defects, at one k-point, corrected for their size, and set against HSE06's band edges", "program": "VASP 6.6.1, with our DFT code for the band edges and the permittivity, and pydefect 0.10.1 for the correction", "known_error": "Where two crystals' limits differed by 0.75 eV or more, the one with the lower value had reached the higher measured carrier density in 26 of 26 p-type pairs, mostly against three oxides, and 36 of 47 n-type ones, and in wide gaps the limits can be too hopeful by 0.7 eV or more."}, "notes": ["A limit is the Fermi level at which the first of these native defects costs nothing, and says nothing of whether a dopant dissolves or is shallow.", "The remaining notes are on the crystal's structure and ground state.", "r²SCAN puts Cu's and Ag's filled d levels too high, so such a compound's gap is typically 0.6 to 1.1 eV too narrow, and can close."], "caution": "Some of these results are doubtful; see the notes after them.", "values": {"host_band_gap_eV": 1.76, "p_type_limit_above_valence_band_eV": null, "n_type_limit_below_conduction_band_eV": 0.88, "growth_for_these_limits": "the best for each doping"}, "structure": {"cell": {"a": 7.535, "b": 7.786, "c": 7.801, "alpha": 103.25, "beta": 109.99, "gamma": 112.96}, "sites": [["Ag", "1a", 0, 0, 0], ["Ag", "1a", 0.2212, 0.9388, 0.4368], ["Ag", "1a", 0.4782, 0.1818, 0.1636], ["Ag", "1a", 0.7244, 0.4127, 0.9578], ["Y", "1a", 0.3793, 0.5927, 0.9736], ["Y", "1a", 0.8565, 0.0787, 0.4417], ["Ga", "1a", 0.4332, 0.5495, 0.5205], ["Ga", "1a", 0.9695, 0.5799, 0.5732], ["S", "1a", 0.2873, 0.372, 0.1832], ["S", "1a", 0.3479, 0.3088, 0.6533], ["S", "1a", 0.3521, 0.7784, 0.6914], ["S", "1a", 0.4241, 0.8868, 0.2559], ["S", "1a", 0.812, 0.7776, 0.6268], ["S", "1a", 0.8255, 0.7899, 0.1558], ["S", "1a", 0.8793, 0.3556, 0.2738], ["S", "1a", 0.929, 0.3911, 0.7578]], "relaxed_in": "r²SCAN", "starting_structure": "a calculated one from the Alexandria database"}, "ground_state": {"method": "r²SCAN", "program": "our DFT code", "energy_above_hull_meV_per_atom": 92, "magnetic_order": "none"}, "notes_on_the_results": {"notes": ["The limits are from vacancies of Ag, Y, Ga and S; interstitial Ag, Y, Ga and S; the antisites S on Ag, S on Y, S on Ga, Ag on S, Y on S, Y on Ag, Ga on S, Ga on Ag, Ag on Y, Ag on Ga and Ga on Y. Of the sites of Ag and S, only three each were calculated. Net charges are in brackets, with any spin. With its electrons paired, each is taken at its usual charges, or, if it has none, at growing charges of both signs, up to one that is too great for it, and beyond 4 only as far as its ions' full charges lead. Unpaired electrons are tried where one of those states has a level for them. A listed state needn't be the defect's stable one anywhere in the gap, and at a high charge may include carriers that the host traps beside it. The supercell has 64 atoms, and its images lie 12.2 Å apart. There, at one mean-value k-point, away from Γ, VASP relaxed 169 defect structures with PBEsol, and then, with r²SCAN, each defect's best at each charge that it held. A relaxation stops, often at its first step in the second functional, once it is predicted to gain under 4 meV more in the first or 8 meV in the second, and that gain is counted. One that runs out of steps may have up to 50 meV left. The size correction (after Kumagai and Oba) uses a static permittivity of 10.6 to 13.5 by axis.", "Aligned by the mean electrostatic potential, HSE06's valence-band top lies 0.44 eV below r²SCAN's, and its conduction-band bottom 0.18 eV above r²SCAN's, whose gap is 1.14 eV with the supercell's settings. The chemical potentials are bounded by the crystal's competing phases, calculated in our DFT code with r²SCAN at 0 K. Any lower form of its own formula is ignored. These energies put the crystal 92 meV per atom above its competing phases of other formulas, so it is taken as level with them, which narrows the chemical potentials' range or fixes them. No growth is in equilibrium with so unstable a crystal. Its own atoms' chemical potentials are on average 0.09 eV higher than those that are used, and one element's may be many times that, which could shift a limit either way.", "p-type limit: not settled, since the whole cell rearranged around one form of interstitial Y (3+), which might pin first. The structures that did settle put it at 0.37 eV or more, counted from the valence-band top into the gap. With the Fermi level at that value, interstitial Ag (+) costs nothing. This is with chemical potentials, counted from the elements at 0 K, of −0.24 eV for Ag, −6.02 eV for Y, −2.29 eV for Ga and 0.00 eV for S, in equilibrium with elemental S, solid AgGaS₂ from the Materials Project, solid YAgS₂ (structure by analogy) and solid Y₂S₃ (structure by analogy). The limit depends on how stable solid YAgS₂ and solid Y₂S₃ really are, for which only a predicted structure was used.", "In that growth, with the Fermi level at the valence-band top, the formation energies, in the order in which the donors would pin it, are −0.37 eV for interstitial Ag (+), −0.02 eV for Y on Ag (2+), 0.03 eV for interstitial Y (3+), 0.19 eV for Ga on Ag (2+), 0.31 eV for S on Ag (2+, spin 1/2), 0.25 eV for S on Ag (+), 0.81 eV for Ag on S (3+), 0.61 eV for the S vacancy (2+), 1.06 eV for interstitial Ga (3+), 1.27 eV for S on Ag (3+), 0.73 eV for S on Y (+), 2.44 eV for Ga on S (3+), 1.89 eV for interstitial Ga (2+, spin 1/2), 1.04 eV for Ag on S (+), 2.29 eV for Y on S (2+, spin 1/2), 1.19 eV for S on Ga (+), 2.72 eV for Ga on S (2+, spin 1/2), 1.91 eV for interstitial Ga (+), 3.04 eV for Y on S (+) and 3.10 eV for Ga on S (+). Where a defect costs more at a greater charge, by these energies it never takes that charge with the Fermi level in the gap. For Y on S (3+), Y on S (5+) and a lower form of Ga on S (3+) there is only a rough estimate from PBEsol, by which each would pin the Fermi level later. Interstitial Ag (+) has 4 S at 2.53 to 3.08 Å and 2 Ag at 2.95 to 3.01 Å, and one Ag atom has moved 1.6 Å away from it.", "n-type limit: 0.88 eV, counted from the conduction-band bottom into the gap. With the Fermi level there, Ag on Ga (2−) costs nothing. This is with chemical potentials, counted from the elements at 0 K, of 0.00 eV for Ag, −5.29 eV for Y, −1.56 eV for Ga and −0.49 eV for S, in equilibrium with elemental Ag, solid AgGaS₂ from the Materials Project, solid YAgS₂ (structure by analogy) and solid Y₂S₃ (structure by analogy). The limit depends on how stable solid YAgS₂ and solid Y₂S₃ really are, for which only a predicted structure was used.", "In that growth, with the Fermi level at the conduction-band bottom, the formation energies, in the order in which the acceptors would pin it, are −1.75 eV for Ag on Ga (2−), −0.52 eV for the Ag vacancy (−), −1.46 eV for the Ga vacancy (3−), −0.54 eV for Ag on Y (2−), −0.49 eV for the Y vacancy (3−), −0.07 eV for interstitial S (2−), 0.21 eV for Ag on Y (−, spin 1/2), 0.94 eV for S on Y (3−), 0.57 eV for interstitial S (−, spin 1/2), 1.32 eV for Ga on Y (2−), 2.01 eV for Ag on S (3−), 1.42 eV for S on Y (2−, spin 1/2), 1.77 eV for the S vacancy (2−), 1.82 eV for Ag on S (2−, spin 1/2), 0.95 eV for Ga on Y (−, spin 1/2), 1.41 eV for S on Y (−), 1.52 eV for Ag on S (−), 3.66 eV for Ga on S (2−, spin 1/2), 2.61 eV for the S vacancy (−, spin 1/2), 3.26 eV for Ga on S (−) and 3.31 eV for Y on S (−). Where a defect costs more at a greater charge, by these energies it never takes that charge with the Fermi level in the gap. For a lower form of the S vacancy (2−), a lower form of S on Y (3−), S on Y (5−), Y on S (3−) and Ga on S (3−) there is only a rough estimate from PBEsol, by which each would pin the Fermi level later. Ag on Ga (2−) has 4 S at 2.58 to 2.90 Å, where Ga had 4 S at 2.28 to 2.40 Å, and one Ag atom has moved 0.7 Å towards the defect's site.", "S on Y (3+), S on Y (2+), S on Ga (3+), S on Ga (2+), Ga on S (5+) and Ga on S (4+) are left out, since each doesn't hold that charge here, and takes electrons from the valence band or from distant atoms. Whether a defect holds a charge was tested only in PBEsol or r²SCAN, so a state that is left out might be held with the Fermi level between r²SCAN's band edge and HSE06's. A hole or an electron in a wide orbital that is made of a band's own states is taken to move with that band's edge from r²SCAN to HSE06. The formation energies above include that change, which is 0.88 eV for S on Ag (3+) and 0.88 eV for S on Ga (+)."]}, "run_times": {"this_property": ["Our DFT code, r²SCAN single point (16 atoms, 3×3×3 k-mesh): 25 s on 4 vCPUs (Intel Xeon).", "Our DFT code, HSE06 single point (16 atoms, 48 k-points): 3.5 min on 32 vCPUs (Intel Xeon).", "Our DFT code, r²SCAN single point with band energies (16 atoms, 4×4×4 k-mesh, bands at 4 k-points): 21 s on 16 vCPUs (Intel Xeon).", "Our DFT code, r²SCAN DFPT Γ-point phonons, permittivity and Born charges with their ground state (16 atoms, 4×4×4 k-mesh, further k-points of its own for the field's response): 5.7 min on 16 vCPUs (Intel Xeon).", "pydefect, finite-size charge corrections, 213 runs: 2 to 4 s each on 4 vCPUs, summing to 9.1 min.", "Its runs, timed or not, include those on the perfect crystal, and any on an element, but not those behind its hull of competing phases."]}}